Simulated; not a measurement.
{"formula": "Ti4CuZnC2", "space_group": "P-6m2", "property": "optical response and colour of a metal", "method": {"name": "r²SCAN", "program": "dft", "known_error": "In our tests on 21 metals, its reflectance near 633 nm missed the measured one by 4 percentage points in the median, but by 19 to 28 in copper, TiN and AuAl₂, and in an earlier test by 38 in VN."}, "notes": ["The spectrum is that of independent particles, without local fields or spin–orbit coupling. The free electrons' damping isn't calculated, but taken as 0.1 eV. The transitions between bands are smeared by 0.1 eV, and their lifetimes, which would smooth peaks and dips, are left out.", "A reflectance is a flat surface's at normal incidence, and the colour is that of its mirror reflection in daylight. They and ε are means over polarisations. The film is free-standing and has that mean ε, and the sunlight is AM1.5G. The sphere is far smaller than the wavelength, and a value for a range is a mean over photon energy. The dip is the lowest clear local minimum from 390 to 750 nm, and its place is only rough.", "These are the figures of the magnetic order that is given, and can change much with that order. The plasma energy and colour can be far off if the moments are false.", "The lowest plasmon is taken as the first energy at which ε₁ rises through zero with an ε₂ under 2, or under 5 if that zero is sharp. The strongest peak of energy loss can lie far higher. Over 8 eV ε₁ often grazes zero, so the plasmon can be many eV wide, and another zero could have counted. Its energy hasn't been tested against measurement."], "caution": "The crystal's structure or ground state is in some doubt; see the notes after the results.", "values": {"unscreened_plasma_energy_of_free_electrons_eV": 3.38, "least_unscreened_plasma_energy_over_polarisations_eV": 1.66, "polarisation_of_plasmon_and_onset": "across c", "lowest_plasmon_eV": 13.45, "interband_onset_eV": null, "reflectance_percent": {"450 nm": 44, "550 nm": 40, "633 nm": 39, "650 nm": 41}, "permittivity_at_633_nm": {"ε1": 3.0, "ε2": 11}, "dip_in_reflectance": {"wavelength_nm": 610, "reflectance_percent": 39}, "interband_ε2": {"0.5 eV": 74, "0.75 eV": 63, "1 eV": 35, "1.25 eV": 24, "1.5 eV": 14, "2 eV": 11, "3 eV": 16, "5 eV": 8.3}, "colour_CIELAB": {"L*": 70, "a*": 1, "b*": -4, "C*": 4}, "sunlight_absorbed_by_an_opaque_piece_percent": 46, "daylight_through_a_10_nm_film_percent": 34, "width_of_hyperbolic_range_eV": 0.0, "absorption_of_a_small_sphere_in_water_um2_per_um3": {"400 to 700 nm": 14, "700 to 1350 nm": 7.4}, "mean_interband_ε2_from_800_to_2500_nm": 41}, "structure": {"cell": {"a": 3.028, "c": 13.384}, "sites": [["Ti", "2g", 0, 0, 0.3314], ["Ti", "2h", "1/3", "2/3", 0.1561], ["Cu", "1a", 0, 0, 0], ["Zn", "1d", "1/3", "2/3", 0.5], ["C", "2i", "2/3", "1/3", 0.2453]], "relaxed_in": "r²SCAN", "starting_structure": "a calculated one from the Open Quantum Materials Database"}, "ground_state": {"method": "r²SCAN", "program": "dft", "energy_above_hull_meV_per_atom": 106, "magnetic_order": "ferromagnetic", "kind_of_order_is_decided_in_this_method": false}, "notes_on_the_results": {"notes": ["The free electrons' plasma energy is 3.38 eV (4.0 across c and 1.7 along c). The plasmon is given for light polarised across c, where the crystal conducts best. That polarisation's ε₁ first rises through zero at 1.76 eV, but with an ε₂ of 13 that is too damped to count as a plasmon. The lowest zero that is sharp, or has little loss, is the plasmon at 13.45 eV.", "Up to 8 eV, the mean ε₂ of the transitions between bands has local peaks of 77 at 0.6 eV, 16 at 3.0 eV and 11 at 5.7 eV. For light polarised across c, the ε₂ of the transitions between bands is already over 1 at 0.3 eV, the lowest energy that is looked at, so no onset is given. A clear window, in which it stays under 1 just above the plasmon, is looked for only where the plasmon lies under 5 eV.", "At 633 nm, by axis, ε is 4.7 + 12i across c and −0.34 + 6.9i along c. Depending on the polarisation, it reflects 41% across c and 37% along c, a contrast of 3 points by the unrounded values.", "Between 0.5 and 5 eV, a small sphere of it in water absorbs with its most prominent peak at 4.76 eV, where its cross-section for each volume is 58 μm² per μm³ and ε is −1.0 + 6.8i for the polarisation that absorbs most. The sphere's plasmon needs ε₁ near −3.5 and a small ε₂.", "From 3.15 eV to 4.90 eV, ε₁ is negative for one polarisation and positive for another, and that is the widest of several such stretches. But to count as hyperbolic it has to be larger in size than ε₂ in both, and no such range is 0.05 eV wide. Within that stretch it comes nearest at 4.40 eV, where ε is −2.9 + 9.8i across c and 4.0 + 13i along c.", "The remaining notes are on the crystal's structure and ground state.", "The magnetic order is undecided, since the lowest states are too close to rank with confidence. DFT often gives a metal weak moments that the real one lacks, so this one's may not be real."]}, "run_times": {"this_property": ["r²SCAN single point with independent-particle optics (8 atoms, 1,024 k-points, 100 bands, k·p interpolation between the k-points, spin-polarised): 1.7 min on 4 vCPUs (AMD EPYC)."]}}